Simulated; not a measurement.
{"property": "binding of a point defect to a dislocation", "host": "BAs", "host_structure": "zinc-blende", "dislocation": "90° Shockley partial", "burgers_vector": "1/6⟨112⟩, 1.95 Å long", "line": "⟨110⟩", "glide_plane": "{111}", "core": "As core", "form": "glide set, with the double-period reconstruction", "defect": "Fe in place of B", "series": ["Substitutes for B, and its vacancy, at the 90° Shockley partial (As core; double period) in BAs, by defect", "Fe in place of B at the dislocations of BAs, by dislocation"], "definition": "The defect's energy in the perfect crystal less that at its best place found at the core, each over the same cell without it, so that a positive value means attraction. The defect is defined by the atoms added and removed, and may take any shape. The main value has the Fermi level 15% of the way up each method's own gap, which is about as near to the middle as the clean cores stay neutral in both r²SCAN and HSE06, and on each side the charge that HSE06 makes stable there, among those found. The cores' own bands keep their filling.", "cell": "A periodic cell of 576 atoms, 13.5 Å long along the line, has two straight dislocations of opposite sign, joined by a ribbon of intrinsic stacking fault. Each lies 17 Å from the nearest other, and the cell was strained to cancel its mean stress, except along the line. The two cores are chemically unlike, and can carry opposite charges, which shifts each one's electrostatic potential. One dislocation takes the defect.", "method": "Plane-wave PAW DFT in our DFT code, at 0 K, with no vibrations or spin–orbit coupling. Every run has a cutoff of 330 eV (the middle of its fade, and below the program's default for many elements), with our DFT code's larger frozen core for As, and Gaussian smearing of 0.01 eV. r²SCAN relaxed the structures, at its own lattice. The values in HSE06 and a dielectric-dependent r²SCAN hybrid (10.7% exact exchange, which is 1/ε∞ in r²SCAN) are single points on those. Each supercell's energy follows our DFT code's search for lower electronic states, magnetic ones included. The reference is a perfect supercell of 576 atoms with the same length along the line. Forces are under 0.02 eV/Å, at the k-point (¼, ¼, ¼). Charged cells have Kumagai and Oba's correction, with r²SCAN's static permittivity (a mean of 9.4), and the two cells are aligned by the potential at the atoms farthest from the cores. A charge counts only where our own test finds its carriers bound to the defect, and not spread through the cell or along a core. A carrier that only a hybrid's own relaxation would trap is missed.", "search": "At the core the learned potential PET-OMat made 65 relaxations, from unlike sites and from random leaps. At each charge of the main search another learned potential relaxed 45 starts. DFT relaxed 22 structures: the lowest of those and some sites picked for their strain or bonding, and at other charges its own lowest and some with a bond opened, and some from forms that were found for like defects or in other cells. The perfect crystal was searched likewise, with 10 in DFT, some from forms that were found in another supercell. At the charge 0 in the perfect crystal, HSE06 was also run on a structure of higher spin (4 As at 2.29 Å), which in r²SCAN has 5 μB and lies 0.10 eV above the best. Each hybrid that ran at that charge takes the lower of the two, which in HSE06 and the dielectric-dependent r²SCAN hybrid is that structure.", "known_errors": "This kind of calculation missed its small check against measurements. In Si, r²SCAN binds neutral O 44% and neutral B 90% more strongly than measured, and neutral Au 53% more weakly, though measurements average over sites. A weaker check of sites, mostly against images of nitride alloys, passed with 9 of 10: in eight cases in GaN, AlN and diamond (four from one experiment) r²SCAN puts the solute on the observed side of the core, as its size alone would, and in GaN it picks the dislocation that gathers more Al, but not the one that gathers more Mg. Binding energies in other hosts, and the charge levels, are unchecked. In 15 repeats, a cell with 1.8 times the atoms changed r²SCAN's binding by 0.025 eV (3%) on average, and by up to 0.08 eV (20%) for a charged dopant in GaAs. In 5, a longer line changed it by 0.016 eV (1%) on average. In 29 random cases, two searches from different seeds, one twice as wide and neither with exchanges of atoms, gave main values within 0.05 eV in 25. For a vacancy and an interstitial in SiC they differed by 0.6 and 0.7 eV (19 and 66%). In 6 cases the energy at some charge differed by over 0.1 eV, so the other charges and the levels are less sure. On 67 bindings in 14 semiconductors, r²SCAN in VASP differed by 0.024 eV (2%) on average, and at most by 0.18 eV (43%), for Cu in InP. That leaves out five in which VASP ended in another spin state, and those in which it gave no value. In 58 tests of r²SCAN, PBEsol and RPBE on small cells, these settings gave forces within 0.5% of those at 600 eV with the default cores.", "doubts": ["A charged defect's binding here includes the electrostatic potential of a charged line, which depends on the distance to the other core, and in a real crystal on its screening.", "Some of these results are doubtful; see the notes after them."], "charge": {"at_the_core": -2, "in_the_perfect_crystal": 0}, "binding_energy_eV": {"r²SCAN": 2.37, "HSE06": 1.92, "dielectric-dependent r²SCAN hybrid": 1.97}, "by_charge": {"+1": {"r²SCAN at the core": "not calculated", "r²SCAN in the perfect crystal": "4 As at 2.21 Å, 0.0 μB"}, "0": {"r²SCAN at the core": "4 As at 2.18–2.21 Å, 1.0 μB, and metastable, as freeing carriers to a band gains 2.29 eV", "r²SCAN in the perfect crystal": "4 As at 2.20–2.22 Å, 1.0 μB"}, "−1": {"r²SCAN at the core": "4 As + 1 B at 2.21–2.59 Å, 2.0 μB, and metastable, as freeing carriers to a band gains 0.47 eV", "r²SCAN in the perfect crystal": "4 As at 2.26 Å, 4.0 μB"}, "−2": {"r²SCAN at the core": "5 As at 2.25–2.63 Å, 3.0 μB", "r²SCAN in the perfect crystal": "4 As at 2.22–2.23 Å, 3.0 μB", "binding_eV": {"r²SCAN": 3.9, "HSE06": 3.91}}, "−3": {"r²SCAN at the core": "5 As at 2.22–2.52 Å, 2.0 μB, but not stable while the clean core is neutral, so the core itself may hold these carriers", "r²SCAN in the perfect crystal": "not calculated"}}, "charge_levels": {"about": "Transitions between the charges that count, in eV above the perfect crystal's valence edge, so with no shallow, hydrogen-like ones. HSE06 has only the charges that r²SCAN makes stable, or nearly so, in or near its gap, at the core or in the crystal. The core's are given only within the window in which the clean core stays neutral, as judged by the clean array's bands and by opening a bond to trap two carriers. Here it's narrowed by a deeper trap, which separate runs found by relaxing a guest's charged form without the guest.", "r²SCAN": {"crystal's_gap": 1.4, "in_the_perfect_crystal": {"+1/0": 0.23, "0/−1": 0.57, "−1/−2": 1.37}, "window": [0.11, 0.23], "at_the_core": "none found", "binding_eV_with_the_Fermi_level_at_the_window's_ends": [2.05, 2.41]}, "HSE06": {"crystal's_gap": 1.84, "in_the_perfect_crystal": {"0/−1": 0.58}, "window": [0.13, 0.6], "at_the_core": "none found", "binding_eV_with_the_Fermi_level_at_the_window's_ends": [1.63, 2.55]}}, "by_place": {"about": "r²SCAN's binding at each unlike place that it relaxed, with the charge 0 there and in the perfect crystal. It leaves out 6 where the defect didn't hold that charge or the other dislocation changed, which may be lower.", "columns": ["x from the core's middle (Å)", "y", "the clean site's volume (% over the crystal's)", "nearest atoms", "binding (eV)"], "rows": [[9.1, 8.4, 0.3, "4 As at 2.29 Å, with 5 μB, for 1 in the crystal", "between the dislocations"], [-2.7, -2.8, -4.3, "4 As at 2.18–2.21 Å", -0.34]]}, "structures_in_r²SCAN": {"about": "Of the main states. Atoms are given in Å from the guest, with z along the line, and at the core y normal to {111}. The crystal's nearest neighbours are 2.07 Å apart. A Löwdin charge depends on its basis, and suits only a comparison of the two places.", "clean_core": {"period_ang": 6.77, "in_6.77_ang_of_line": {"rings_of_3_4_5_or_7_atoms": {"5": 4, "7": 8}, "atoms_without_their_four_usual_neighbours": {"As bonded to 1 As and 3 B": 4}}, "shortest_and_longest_bonds_ang": {"B–As": [2.02, 2.24], "As–As": [2.54, 2.55]}, "least_and_greatest_bond_angle_deg": [94, 134]}, "at_the_core": {"ang_from_the_core's_middle": 0.4, "side": "level with its middle", "clean_site's_Voronoi_volume_percent_over_the_crystal's": 1.9, "clean_site's_neighbours": {"As": 4}, "electron's_potential_energy_at_the_clean_site_over_the_far_atoms'_eV": -0.83, "nearest_atoms": "5 As at 2.25–2.63 Å", "ang_off_its_site": 0.57, "host_atoms_that_moved_over_0.3_bonds": 2, "Lowdin_charge_e": 0.76, "moment_added_to_the_cell_muB": 3.0, "guest's_Hirshfeld_moment_muB": 2.59, "charge_correction_eV": 0.35, "atoms": ["Fe 0.00 0.00 0.00", "As 0.21 -0.77 2.11", "As 0.21 -0.77 -2.11", "As -0.20 2.32 0.00", "As 2.44 -0.65 0.00", "As -2.56 -0.59 0.00", "B -0.09 -2.76 1.77", "B -0.09 -2.76 -1.77", "B 1.86 2.90 0.00", "As 0.78 -3.40 0.00", "B -1.27 2.93 1.69", "B -1.27 2.93 -1.70", "B -0.85 0.14 3.51", "B -0.85 0.14 -3.52"]}, "in_the_perfect_crystal": {"nearest_atoms": "4 As at 2.20–2.22 Å", "ang_off_its_site": 0.09, "host_atoms_that_moved_over_0.3_bonds": 0, "Lowdin_charge_e": 0.5, "moment_added_to_the_cell_muB": 1.0, "guest's_Hirshfeld_moment_muB": 1.01, "relaxation_volume_from_the_cell's_pressure_ang3": 10.1, "atoms": ["Fe 0.00 0.00 0.00", "As 0.94 -0.66 -1.88", "As 0.96 -0.68 1.87", "As -0.08 2.22 -0.02", "As -2.12 -0.67 -0.02", "B 0.91 -2.73 -1.73", "B 2.88 0.05 -1.73", "B 2.89 0.05 1.71", "B 0.92 -2.74 1.72", "B 1.90 2.83 -0.01", "B -2.03 -2.74 -0.01", "B -1.05 2.83 1.69", "B -3.02 0.05 1.69", "B -0.07 0.05 3.46", "B -3.03 0.05 -1.72", "B -0.07 0.05 -3.48", "B -1.06 2.84 -1.73"]}}, "notes_on_the_results": {"doubts": ["The main value in HSE06 and the dielectric-dependent r²SCAN hybrid is for another structure in the perfect crystal, which was relaxed with 5 μB, while r²SCAN's has 1.", "Atoms over two bonds from the defect moved by up to 0.9 Å, so the core has shifted or been rebuilt, and the value holds for one defect in each 14 Å of line.", "Our DFT code warned of changed_orbitals in r²SCAN."]}, "run_times": ["r²SCAN relaxation of the host alone in the dipole's cell, with a search for lower electronic states, in our DFT code (576 atoms): 20 s on one H100.", "a search of a defect's sites and shapes, with the learned potential PET-OMat, 2 runs (576 atoms): 139 to 267 s each on 16 vCPUs (AMD EPYC, Intel Xeon).", "r²SCAN relaxation of the defect in the dipole's cell, with a search for lower electronic states, in our DFT code, 22 runs (576 atoms): 42 to 96 s each on one H100.", "relaxations with a learned potential, and not DFT, 8 runs (576 atoms): 3 to 13 s each on one shared H100.", "r²SCAN relaxation of the host after the guest has left, in the dipole's cell, with a search for lower electronic states, in our DFT code, 4 runs (576 atoms): 21 to 38 s each on one H100.", "HSE06 single point of the defect in the dipole's cell, with a search for lower electronic states, in our DFT code, 2 runs (576 atoms): 92 to 240 s each on one H100.", "HSE06 single point of the host alone in the dipole's cell, with a search for lower electronic states, in our DFT code (576 atoms): 34 s on one H100.", "r²SCAN relaxation of carriers that the clean core traps, in the dipole's cell, with a search for lower electronic states, in our DFT code, 2 runs (576 atoms): 22 s each on one H100.", "HSE06 single point of carriers that the clean core traps, in the dipole's cell, with a search for lower electronic states, in our DFT code (576 atoms): 34 s on one H100.", "dielectric-dependent r²SCAN hybrid single point of the defect in the dipole's cell, with a search for lower electronic states, in our DFT code (576 atoms): 106 s on one H100.", "dielectric-dependent r²SCAN hybrid single point of the host alone in the dipole's cell, with a search for lower electronic states, in our DFT code (576 atoms): 42 s on one H100.", "r²SCAN relaxation of the host alone in the perfect supercell, with a search for lower electronic states, in our DFT code (576 atoms): 20 s on one H100.", "r²SCAN relaxation of the defect in the perfect supercell, with a search for lower electronic states, in our DFT code, 10 runs (576 atoms): 37 to 173 s each on one H100.", "HSE06 single point of the defect in the perfect supercell, with a search for lower electronic states, in our DFT code, 5 runs (576 atoms): 73 to 564 s each on one H100.", "HSE06 single point of the host alone in the perfect supercell, with a search for lower electronic states, in our DFT code (576 atoms): 38 s on one H100.", "dielectric-dependent r²SCAN hybrid single point of the defect in the perfect supercell, with a search for lower electronic states, in our DFT code, 3 runs (576 atoms): 174 to 361 s each on one H100.", "dielectric-dependent r²SCAN hybrid single point of the host alone in the perfect supercell, with a search for lower electronic states, in our DFT code (576 atoms): 47 s on one H100."]}